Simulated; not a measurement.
{"formula": "TiMn2Al5", "space_group": "I4/mmm", "property": "magnetic moments under pressure", "method": {"name": "r²SCAN, from cells of slightly less and more volume with the shape and atoms relaxed, at 0 K", "program": "dft", "known_error": "In our tests of r²SCAN on three strongly magnetic metals, the net moment's fall with pressure was within 12% of the measured one in two of them, but three times too small in YFe₂, and in 29 crystals whose d ln m/d ln V was 1 or more, another meta-GGA found no magnetic order in half, and typically differed by a factor of two in the rest."}, "notes": ["The remaining notes are on the crystal's structure and ground state.", "r²SCAN can give a metal moments that are too large, or that the real one lacks, and can choose the wrong order."], "values": {"log_moment_slope_with_log_volume": 1.21, "hydrostatic_bulk_modulus_GPa": 112}, "structure": {"cell": {"a": 3.894, "c": 15.34}, "sites": [["Ti", "2a", 0, 0, 0], ["Mn", "4e", 0, 0, 0.2437], ["Al", "2b", 0, 0, 0.5], ["Al", "8g", 0, 0.5, 0.1342]], "relaxed_in": "r²SCAN", "starting_structure": "a calculated one from the Open Quantum Materials Database"}, "ground_state": {"method": "r²SCAN", "program": "dft", "energy_above_hull_meV_per_atom": 0, "magnetic_order": "ferromagnetic"}, "notes_on_the_results": {"notes": ["With 2% less and more volume (steps of 0.02 in ln V), and the shape and atoms relaxed, in the same magnetic order, the pressure changes by +2.33 and −2.13 GPa, which is a bulk modulus of 112 GPa. Each 1% of volume changes a by 0.33% and c by 0.35%.", "The integral of the spin density's size, which is 0.85 μB per atom, changes by −2.46% when squeezed and by +2.38% when stretched, so d ln m/d ln V is 1.21. The net moment changes by −0.078 and +0.081 μB per formula unit."]}, "run_times": {"this_property": ["r²SCAN relaxation in a fixed cell, 5 runs (8 atoms, 800 k-points, spin-polarised): from 9 s (2 steps) to 15 s (3 steps) on 16 vCPUs (AMD EPYC), summing to 60 s."]}}